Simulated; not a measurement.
{"formula": "La3CuSiS7", "space_group": "P6_3", "property": "surface energy and band edges", "of": {"face": "(0 0 0 1)", "terminations": ["Si, with 3 S (out of 4 S) at 0.81 Å and La3CuS3 at 2.37 Å beneath it as cut", "S (out of 4 S), with La3CuS3 at 1.38 Å beneath it as cut"]}, "method": {"name": "r²SCAN on a slab", "program": "dft"}, "notes": ["The cut isn't flat, but goes round some atoms.", "The cut breaks 9.7 La–S (3.02 to 3.17 Å), 2.2 Si–S (2.10 Å) and 1.1 Cu–Cu (2.93 Å) bonds per nm², for the two new faces together.", "The Cu–Cu pairs were taken for bonds by their distances alone. Here those atoms are at most weakly bonded to each other, so those pairs are better read as contacts.", "The slab's two sides differ, so its energy and stress are their means, and any pair of numbers is in the order of the terminations.", "The slab is bare and stoichiometric. A learned potential (PET-OMat) chose its cut.", "The remaining notes are on the crystal's structure and ground state.", "r²SCAN puts Cu's and Ag's filled d levels too high, so such a compound's gap is typically 0.6 to 1.1 eV too narrow, and can close."], "caution": "Some of these results are doubtful; see the notes after them.", "structure": {"cell": {"a": 10.358, "c": 5.851}, "sites": [["La", "6c", 0.1233, 0.3568, 0], ["Cu", "2a", 0, 0, 0.0223], ["Si", "2b", "1/3", "2/3", 0.4138], ["S", "2b", "1/3", "2/3", 0.7732], ["S", "6c", 0.0843, 0.2466, 0.5135], ["S", "6c", 0.1161, 0.5899, 0.2752]], "relaxed_in": "r²SCAN", "starting_structure": "a calculated one from the Materials Project", "slab": {"atoms": 72, "thickness_A": 17.6, "surface_cell": {"a": 10.36, "b": 10.36, "gamma": 120.0}}}, "values": {"mean_surface_energy_J_per_m2": null, "ionisation_energy_eV": null, "electron_affinity_eV": null}, "ground_state": {"method": "r²SCAN", "program": "dft", "energy_above_hull_meV_per_atom": 0, "magnetic_order": "none"}, "notes_on_the_results": {"notes": ["As cut, the slab has an electric field inside, from a polar cut or from charge that passes between its sides, and it wasn't relaxed. Another termination of this face needn't have one. Such a field tilts a slab's levels, and makes its energy depend on its thickness. So its figures are unreliable, and none is given as a value."], "on_the_method": {"known_error": "None applies, since it gives no value."}}, "run_times": {"this_property": ["The learned potential PET-OMat, first guess at the structure, which DFT may not use (24 atoms): 8 s on 4 vCPUs (Intel Xeon).", "The learned potential PET-OMat, screening and relaxations of candidate slabs, 5 runs (at most 128 atoms): from 59 s (1 face) to 9.2 min (13 faces) on 16 vCPUs, summing to 14 min.", "r²SCAN relaxation in a fixed cell, 6 runs (cell with vacuum): from 34 s (48 atoms, 6 k-points, 5 steps) to 70 s (72 atoms, 3 k-points, 7 steps) on 16 vCPUs (AMD EPYC), summing to 5.4 min.", "r²SCAN single point, 21 runs: from 20 s (48 atoms, 6 k-points, cell with vacuum) to 14 min (120 atoms, 30 k-points, cell with vacuum) on 16 vCPUs (AMD EPYC), summing to 41 min.", "r²SCAN single point, 5 runs (24 atoms): from 15 s (20 k-points) to 67 s (40 k-points) on 4 vCPUs (AMD EPYC), summing to 3.2 min.", "r²SCAN single point (120 atoms, 25 k-points, cell with vacuum): 8.3 min on 32 vCPUs (AMD EPYC).", "r²SCAN single point with band energies, 3 runs (72 atoms, 8 k-points, bands at 18 k-points, cell with vacuum): 2.7 to 3.3 min each on 16 vCPUs (AMD EPYC), summing to 8.9 min.", "r²SCAN single point with band energies, 2 runs (24 atoms, bands at 1 k-point): 18 s (16 k-points) and 30 s (36 k-points) on 4 vCPUs (AMD EPYC).", "HSE06 single point with band energies (24 atoms, 36 k-points, bands at 2 k-points): 63 s on 32 vCPUs (Intel Xeon).", "HSE06 single point, 3 runs (48 atoms, cell with vacuum): from 16 min (3 k-points) to 38 min (6 k-points) on 16 vCPUs (AMD EPYC), summing to 73 min.", "Together these used 43 vCPU-hours.", "These runs were for 9 cuts of its faces together."]}}